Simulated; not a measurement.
{"formula": "Y3Rh2AuZn3", "space_group": "P-62m", "property": "plasma frequency and Fermi velocity", "method": {"name": "r²SCAN", "program": "The DFT code and BoltzTraP2 26.3.1", "known_error": "In our tests on 28 metals, its plasma frequencies missed the measured ones by 13% in the median and were mostly too high, most of all in the magnets Fe and FeSn, at 1.7 and 2.6 times the measured."}, "notes": ["BoltzTraP2 interpolated the bands from 666 irreducible k-points. The sums over the Fermi surface are at 300 K, without spin–orbit coupling. The plasma frequency is Drude's, unscreened. All electrons are taken to have one mean free path λ, which isn't calculated. Correlations that make electrons heavier are left out."], "values": {"plasma_frequency_eV": 3.55, "rms_fermi_velocity_1e5_m_per_s": 4.72, "resistivity_times_mean_free_path_1e-16_ohm_m2": 20.5, "lowest_plasma_frequency_eV": 2.78, "highest_plasma_frequency_eV": 4.72, "resistivity_times_mean_free_path_along_best_axis_1e-16_ohm_m2": 11.1, "resistivity_times_mean_free_path_along_worst_axis_1e-16_ohm_m2": 35.6}, "structure": {"cell": {"a": 7.248, "c": 3.828}, "sites": [["Y", "3f", 0.4101, 0, 0], ["Rh", "2d", "1/3", "2/3", 0.5], ["Au", "1a", 0, 0, 0], ["Zn", "3g", 0.7367, 0, 0.5]], "relaxed_in": "r²SCAN", "starting_structure": "a calculated one from the Open Quantum Materials Database"}, "ground_state": {"method": "r²SCAN", "program": "dft", "energy_above_hull_meV_per_atom": 19, "magnetic_order": "none"}, "notes_on_the_results": {"notes": ["The plasma frequency is 2.78 eV in the ab plane and 4.72 along c, with a root mean square of 3.55. On their own k-mesh, these sums have 0.42 states per eV and atom at the Fermi level.", "The resistivity times λ is 35.6 × 10⁻¹⁶ Ω m² in the ab plane and 11.1 along c, with a harmonic mean of 20.5."]}, "run_times": {"this_property": ["r²SCAN single point with band energies, 2 runs (9 atoms, 360 k-points): 23 s (bands at 56 k-points) and 29 s (bands at 108 k-points) on 4 vCPUs (AMD EPYC).", "r²SCAN single point with band energies, 5 runs (9 atoms, 360 k-points): from 12 s to 24 s (both of those: bands at 320 k-points) on 16 vCPUs (AMD EPYC), summing to 1.7 min.", "BoltzTraP2, band interpolation and Boltzmann transport, 4 runs (9 atoms, 6 bands): from 6 s (56 irreducible k-points) to 12 s (666 irreducible k-points) on 4 vCPUs (AMD EPYC), summing to 34 s.", "Together these used 33 vCPU-minutes."]}}